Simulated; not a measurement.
{"formula": "CaPt2Al2", "space_group": "I4/mmm", "property": "Bader charges", "method": {"name": "r²SCAN, with Bader's analysis of the density", "program": "our DFT code", "known_error": "In our tests on over 100 crystals, our DFT code's and VASP's mean charges of an element differed by 0.01 e in the median, and by about 0.3 e at most, in perchlorates, where our DFT code's match a calculation with all the electrons."}, "notes": ["A Bader charge is not an oxidation state: in a salt it's usually smaller, and in an alloy it also counts how the atoms share the space.", "Our own script averages the atoms' charges, and gives any maximum of the density on a bond between two like atoms of a non-metal or metalloid to those atoms.", "Electrons between the atoms, as in an electride, count as an atom's unless the density has a maximum there.", "The values leave out spin–orbit coupling."], "structure": {"cell": {"a": 4.073, "c": 11.281}, "sites": [["Ca", "2a", 0, 0, 0], ["Pt", "4e", 0, 0, 0.3794], ["Al", "4d", 0, 0.5, 0.25]], "relaxed_in": "r²SCAN", "starting_structure": "a calculated one from the Open Quantum Materials Database"}, "values": {"mean_charges_e": {"Ca": 1.45, "Pt": -2.7, "Al": 1.97}, "mean_basin_volumes_Å3": {"Ca": 13.4, "Pt": 33.4, "Al": 6.6}}, "ground_state": {"method": "r²SCAN", "program": "our DFT code", "energy_above_hull_meV_per_atom": 0, "magnetic_order": "none"}, "run_times": {"this_property": ["Our DFT code, r²SCAN single point with Bader charges (5 atoms, 864 k-points): 15 s on 4 vCPUs (AMD EPYC)."]}}